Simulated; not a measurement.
{"formula": "Sr3BiO3Cl3", "space_group": "Pnma", "property": "electric field gradients and quadrupole couplings", "method": {"name": "r²SCAN", "program": "dft", "known_error": "In our tests on 74 crystals, 83 quadrupole couplings of various elements lay typically 10% from the measured ones, and within 25% four times in five, though small ones can be far off."}, "notes": ["The gradients are for atoms at rest. Vzz is the tensor's principal value of largest size. A coupling is the size of eQVzz/h, for the isotope's tabulated quadrupole moment Q (Stone, IAEA, INDC(NDS)-0833, 2021, and for Bi arXiv:2503.19488). A site's number counts its element's sites in the structure's order. The gradients are calculated with harder PAW data than usual, which can change the gradients at elements other than Bi by about a tenth.", "Spin–orbit coupling is left out, which can move the gradients at and beside Bi. In our tests it moved some heavy elements' by next to nothing, and Bi's in Bi₂Se₃ by over half.", "The remaining notes are on the crystal's structure and ground state.", "With spin–orbit coupling a gap in r²SCAN is usually too narrow, so it needn't be nearer the real one than the gap without."], "caution": "Some of these results are doubtful; see the notes after them.", "structure": {"cell": {"a": 6.696, "b": 11.484, "c": 11.662}, "sites": [["Sr", "4c", 0.1533, 0.25, 0.0306], ["Sr", "8d", 0.1685, 0.0704, 0.3907], ["Bi", "4c", 0.0979, 0.25, 0.6302], ["O", "4c", 0.2927, 0.25, 0.4925], ["O", "8d", 0.0773, 0.624, 0.4501], ["Cl", "4c", 0.4154, 0.25, 0.2301], ["Cl", "8d", 0.0994, 0.5061, 0.1431]], "relaxed_in": "r²SCAN", "starting_structure": "a calculated one from the Materials Project"}, "values": {"sites": {"Sr1": {"Vzz_1e21_V_per_m2": -14.2, "asymmetry": 0.25, "isotope": "87Sr", "quadrupole_coupling_size_MHz": 105, "highest_NQR_line_MHz": 17.3}, "Sr2": {"Vzz_1e21_V_per_m2": -8.56, "asymmetry": 0.84, "isotope": "87Sr", "quadrupole_coupling_size_MHz": 63.1, "highest_NQR_line_MHz": 9.89}, "Bi": {"Vzz_1e21_V_per_m2": -65.1, "asymmetry": 0.16, "Vzz_axis": "at 52° to its shortest bond (to O)", "isotope": "209Bi", "quadrupole_coupling_size_MHz": 664, "highest_NQR_line_MHz": 110}, "O1": {"Vzz_1e21_V_per_m2": 7.93, "asymmetry": 0.1, "isotope": "17O", "quadrupole_coupling_size_MHz": 4.91, "highest_NQR_line_MHz": 1.47}, "O2": {"Vzz_1e21_V_per_m2": 7.34, "asymmetry": 0.31, "isotope": "17O", "quadrupole_coupling_size_MHz": 4.55, "highest_NQR_line_MHz": 1.34}, "Cl1": {"Vzz_1e21_V_per_m2": -1.57, "asymmetry": 0.15, "isotope": "35Cl", "quadrupole_coupling_size_MHz": 3.11, "highest_NQR_line_MHz": 1.56}, "Cl2": {"Vzz_1e21_V_per_m2": -1.0, "asymmetry": 0.63, "isotope": "35Cl", "quadrupole_coupling_size_MHz": 1.97, "highest_NQR_line_MHz": 1.05}}}, "ground_state": {"method": "r²SCAN", "program": "dft", "energy_above_hull_meV_per_atom": 0, "magnetic_order": "none"}, "notes_on_the_results": {"notes": ["By Löwdin's projections, Bi's p orbital along the axis of Vzz holds 0.82 electrons, and the two across it 0.54 each on average. These counts move charge from anions to cations, so they compare only between sites with like neighbours, and to about 0.03 electron. In our tests such counts followed large changes of a gradient, but not always those of about 10%.", "Where the asymmetry is near 1, Vzz's sign and axis say little.", "The remaining notes are on the crystal's structure and ground state.", "The ground state's band edges weren't searched for again with spin–orbit coupling, so its gap with that may be too wide.", "Without spin–orbit coupling, a wide gap in r²SCAN of an oxide of Bi is typically within about 10% of the measured edge of absorption."]}, "run_times": {"this_property": ["r²SCAN single point with electric field gradients (40 atoms, 54 k-points, 800 eV cutoff): 57 s on 16 vCPUs (AMD EPYC).", "r²SCAN single point (40 atoms, 54 k-points): 39 s on 16 vCPUs (AMD EPYC).", "Together these used 26 vCPU-minutes."]}}